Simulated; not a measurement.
{"formula": "Mg6CdZnO8", "space_group": "P4/mmm", "property": "electronic permittivity and Born charges", "method": {"name": "HSE06 perturbation theory, with the ions held, on the structure from r²SCAN", "program": "dft", "known_error": "In our tests of HSE06 on 19 crystals without moments, the electronic permittivity was typically 2% from the measured one, and at worst 35% too low."}, "notes": ["The indices and the reflectance, at normal incidence, hold well below the gap and above the vibrations, and the polarisability is by Clausius and Mossotti's relation. A single permittivity is a mean over directions, and the single index and the reflectance follow from the mean electronic permittivity. The principal indices are listed lowest first, and the birefringence is their spread.", "Tensors have x along a and y in the plane of a and b, and a Born tensor is that of the atom at its site's listed position, with a row for each direction of the field. An element's sites are numbered in the structure's order.", "The structure's stability wasn't tested in HSE06.", "The remaining notes are on the crystal's structure and ground state.", "The gap of an oxide of Zn, Cd, In or tetravalent Sn in r²SCAN is often half the real one."], "values": {"electronic_permittivity": 3.4, "refractive_index": 1.84, "principal_refractive_indices": [1.84, 1.847, 1.847], "birefringence": 0.007, "reflectance_below_the_gap": 0.088, "electronic_polarisability_Å3_per_formula_unit": 17.0, "electronic_permittivity_tensor": [[3.41, 0, 0], [0, 3.41, 0], [0, 0, 3.39]], "born_charges_e": [{"site": "Mg1", "mean": 2.05, "tensor": [[2.08, 0, 0], [0, 2.08, 0], [0, 0, 1.97]]}, {"site": "Mg2", "mean": 2.06, "tensor": [[2.06, 0, 0], [0, 2.06, 0], [0, 0, 2.04]]}, {"site": "Mg3", "mean": 2.05, "tensor": [[2.07, 0, 0], [0, 2.02, 0], [0, 0, 2.07]]}, {"site": "Cd", "mean": 2.28, "tensor": [[2.3, 0, 0], [0, 2.3, 0], [0, 0, 2.24]]}, {"site": "Zn", "mean": 2.33, "tensor": [[2.33, 0, 0], [0, 2.33, 0], [0, 0, 2.35]]}, {"site": "O1", "mean": -2.16, "tensor": [[-2.48, 0, 0], [0, -1.99, 0], [0, 0, -2.01]]}, {"site": "O2", "mean": -2.13, "tensor": [[-2.45, 0, 0], [0, -2.0, 0], [0, 0, -1.95]]}, {"site": "O3", "mean": -2.02}, {"site": "O4", "mean": -2.15, "tensor": [[-1.99, 0, 0], [0, -1.99, 0], [0, 0, -2.46]]}]}, "structure": {"cell": {"a": 4.32, "c": 8.57}, "sites": [["Mg", "1a", 0, 0, 0], ["Mg", "1b", 0, 0, 0.5], ["Mg", "4i", 0, 0.5, 0.2565], ["Cd", "1c", 0.5, 0.5, 0], ["Zn", "1d", 0.5, 0.5, 0.5], ["O", "2e", 0, 0.5, 0.5], ["O", "2f", 0, 0.5, 0], ["O", "2g", 0, 0, 0.25], ["O", "2h", 0.5, 0.5, 0.2651]], "relaxed_in": "r²SCAN", "starting_structure": "a calculated one from the Materials Project"}, "ground_state": {"method": "r²SCAN", "program": "dft", "energy_above_hull_meV_per_atom": 79, "magnetic_order": "none"}, "run_times": {"this_property": ["HSE06 single point (16 atoms, 16 k-points): 10 s on 16 vCPUs (AMD EPYC).", "HSE06 DFPT permittivity and Born charges with their ground state, 2 runs (16 atoms): 1.8 min (16 k-points) and 4.1 min (64 k-points) on 16 vCPUs (AMD EPYC).", "Together these used 98 vCPU-minutes."]}}